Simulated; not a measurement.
{"material": "amorphous Ti₅₀Zr₃₁B₁₉", "family": "amorphous metals", "design": {"base": "Ti", "second": "Zr", "second_percent": 31, "third": "B", "third_percent": 19, "fourth": null, "fourth_percent": 0}, "nominal_atomic_percent": {"B": 19.0, "Ti": 50.0, "Zr": 31.0}, "method": "The learned potential PET-MAD-S 1.6 cooled 6 melts of about 100 atoms (starting temperature 3100 to 3800 K) at 86 to 100 K/ps, with its pressure corrected to DFT's, to 45% of their starting temperature, and then to 300 K in a few ps. r²SCAN then relaxed each glass's atoms and volume at 0 K. So fast a quench leaves more disorder than a real glass has, and the composition may really crystallise or unmix. VASP then calculated the cells in r²SCAN at one k-point, without spin. A cell counts as relaxed if no force is over 0.15 eV/Å. A learned potential proposes how the ions follow a strain, and directions in which it slides are pinned. That can leave one cell's modulus a fifth too high. The moduli are Voigt's averages, an upper bound. Neighbours are counted within the mean of their solid-angle shells (but within 0.4 Å of the sum of their covalent radii for a pair of B or P with B, Si, P or Ge), and their means are over the atoms. The mean bond length averages each kind of bond's median. In the list of neighbours alone, the pairs of Zr with any metal are instead counted up to the first minimum in each pair's radial distribution function, pooled over our metallic glasses: 4.06 Å for Ti–Zr and 4.18 Å for Zr–Zr. Those minima are broad, and cutoffs that were 0.1 Å shorter would lower the count around Zr by 3%. The longest of those pairs needn't touch. The solid-angle shells leave out a large atom's furthest neighbours, so the mean coordination number is under this list's average of 12.9, and the mean bond length is shorter than it would be over this list's pairs. Counts up to those minima weren't in the check against measurements. The formation energy is from the elements' crystals and molecules, whose runs had their own cutoff and k-meshes, with no correction.", "check_against_measurements": {"summary": "Against measurements on amorphous metals, this method's mean error, and its root-mean-square error in a change, were: density 3% high and 9% (31 cases); Young's modulus 9% low and 17% (58 cases, and 2 with no value). Over amorphous materials of all sorts, they were 1% high and 2% for 50 bond lengths, and 1% high and 13% for 53 coordination numbers. No formation energy or thermal conductivity was compared. Magnetisations were compared almost only for alloys rich in Fe, Co and Ni. The spins start parallel, so a dilute alloy can keep a moment here and really be no ferromagnet, as Co₄₅Y₅₅ did, with 0.12 T.", "properties": {"density": {"bar": "missed, with an error in a change of 9%, against a bar of 5.5% and 80% for predicting no change", "least_change_taken_as_resolved": "10%"}, "Young's modulus": {"bar": "missed, with an error in a change of 17% (20% among films), against a bar of 11% and 81% for predicting no change", "least_change_taken_as_resolved": "22%"}}}, "density_g_per_cm3": {"mean": 5.343, "standard_error": 0.006, "cells": 6}, "youngs_modulus_gpa": null, "mean_coordination": {"mean": 11.71, "standard_error": 0.05, "cells": 6}, "mean_bond_length_angstrom": {"mean": 2.86, "standard_error": 0.003, "cells": 6}, "formation_energy_ev_per_atom": {"mean": -0.098, "standard_error": 0.003, "cells": 6}, "reuss_lower_bound_on_youngs_modulus_gpa": null, "neighbours": {"B": {"B": {"number": 0.754, "median_distance_angstrom": 1.743}, "Ti": {"number": 4.825, "median_distance_angstrom": 2.395}, "Zr": {"number": 3.114, "median_distance_angstrom": 2.561}}, "Ti": {"B": {"number": 1.833, "median_distance_angstrom": 2.395}, "Ti": {"number": 6.007, "median_distance_angstrom": 2.9}, "Zr": {"number": 5.047, "median_distance_angstrom": 3.101}}, "Zr": {"B": {"number": 1.909, "median_distance_angstrom": 2.561}, "Ti": {"number": 8.14, "median_distance_angstrom": 3.101}, "Zr": {"number": 5.312, "median_distance_angstrom": 3.271}}}, "notes_on_the_results": {"why_null": "Values of youngs_modulus_gpa and reuss_lower_bound_on_youngs_modulus_gpa that aren't known to be sound are left out.", "remarks": ["Cell 2 gave no elastic constants. They came out unstable, which this method's noise can cause."]}, "run_times": ["melt and quench on the learned potential PET-MAD-S 1.6 (with VASP's single points, to correct its pressure), 6 runs (96 to 104 atoms): 5,464 to 7,022 s each on 4 vCPUs (AMD EPYC).", "r²SCAN relaxation in VASP, 6 runs (96 to 104 atoms): 1,952 to 2,663 s each on 16 vCPUs (AMD EPYC, Intel Xeon).", "r²SCAN elastic constants in VASP, 5 runs (96 to 104 atoms): 1,621 to 3,948 s each on 16 vCPUs (AMD EPYC, Intel Xeon).", "r²SCAN elastic constants in VASP, with no result: 2,993 s on 16 vCPUs (Intel Xeon)."]}